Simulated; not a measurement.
{"series": "Ions by the loss of CO from Fe(CO)2L (L neutral), in the gas", "what_changes": "the ligand L", "about": "These values are gathered from the members' own records, and the series may have further members that aren't given here. A pair of members is compared in the methods that have both. The methods disagree on it if two put it in opposite orders, each by more than any stated margin, and it's otherwise too close to tell if one is within that margin. Signs are counted likewise. A percentage is null where the mean size is within the margin. Agreement between methods doesn't show that they're right.", "quantities": [{"quantity": "the threshold at 0 K of dissociative ionisation, in eV", "methods_and_checks": ["A threshold is the least energy that an electron has to bring for the parts at rest, with no barrier or resonance calculated, and a negative one means that the step gives out energy. Single points in PySCF, in a triple-zeta basis with diffuse functions (quadruple zeta for CCSD(T)), on ωB97X-D3(BJ) structures, with a shared spin–orbit shift and, unless the value is vertical, zero-point energy. A member may never have been made. Each ion has the lowest form that any start reached. Other isomers weren't searched for, and may lie lower. The check that follows covers only the members that are marked as within it. On 16 measured thresholds of dissociative ionisation (of halomethanes, three hydrides and three carbonyls), ωB97M-V is off by a mean of 0.25 eV (2.1%), which passes the limit of 3% that was set beforehand, as do its trends."], "members": [{"member": "e⁻ + Fe(chd)(CO)2 → Fe(chd)(CO)⁺ + CO + 2 e⁻ (L = chd, 1,3-cyclohexadiene)", "note": "The methods disagree on the spin of Fe(chd)(CO)2: the triplet is lower in PBE0-D3(BJ), by up to 0.07 eV. The relaxed Fe(chd)(CO)2 is taken as the singlet in every method.", "ωB97M-V": 6.97, "PBE0-D3(BJ)": 7.24, "r²SCAN-D4": 8.29, "B2GP-PLYP-D3(BJ)": 8.32}, {"member": "e⁻ + Fe(C4H6)(CO)2 → Fe(C4H6)(CO)⁺ + CO + 2 e⁻ (L = C4H6, butadiene)", "note": "The methods disagree on the spin of Fe(C4H6)(CO)2: the singlet is lower in r²SCAN-D4 and B2GP-PLYP-D3(BJ), by up to 0.87 eV. The relaxed Fe(C4H6)(CO)2 is taken as the triplet in every method. In the reference determinant of B2GP-PLYP-D3(BJ), Fe(C4H6)(CO)2 is a mixture of spins (⟨S²⟩ is 2.71, against 2.00 for a pure triplet), which makes B2GP-PLYP-D3(BJ) less sure.", "ωB97M-V": 7.46, "PBE0-D3(BJ)": 7.77, "r²SCAN-D4": 8.48, "B2GP-PLYP-D3(BJ)": 7.69}, {"member": "e⁻ + Fe(dmbd)(CO)2 → Fe(dmbd)(CO)⁺ + CO + 2 e⁻ (L = dmbd, 2,3-dimethylbutadiene)", "note": "The methods disagree on the spin of Fe(dmbd)(CO)2: the singlet is lower in r²SCAN-D4 and B2GP-PLYP-D3(BJ), by up to 0.96 eV. The relaxed Fe(dmbd)(CO)2 is taken as the triplet in every method. In the reference determinant of B2GP-PLYP-D3(BJ), Fe(dmbd)(CO)2 is a mixture of spins (⟨S²⟩ is 2.72, against 2.00 for a pure triplet), which makes B2GP-PLYP-D3(BJ) less sure.", "ωB97M-V": 7.23, "PBE0-D3(BJ)": 7.51, "r²SCAN-D4": 8.23, "B2GP-PLYP-D3(BJ)": 7.4}, {"member": "e⁻ + Fe(CO)3 → Fe(CO)2⁺ + CO + 2 e⁻ (L = CO, carbonyl)", "note": "ωB97M-V is 0.60 eV from CCSD(T) for this value, so the main value is unsure. CCSD(T) is unsure, since its triples move it by 1.05 eV for this value. Its own record has more doubts.", "ωB97M-V": 7.41, "PBE0-D3(BJ)": 7.91, "r²SCAN-D4": 8.82, "B2GP-PLYP-D3(BJ)": 8.17, "CCSD(T)": 8.01}, {"member": "e⁻ + Fe(CO)2(NO) → Fe(CO)(NO)⁺ + CO + 2 e⁻ (L = NO, nitrosyl)", "note": "The methods disagree on the spin of Fe(CO)(NO)⁺: the quintet is lower in B2GP-PLYP-D3(BJ), by up to 0.29 eV. The relaxed Fe(CO)(NO)⁺ is taken as the triplet in every method. ωB97M-V is 0.36 eV from CCSD(T) for this value, so the main value is unsure. Its own record has more doubts.", "ωB97M-V": 8.21, "PBE0-D3(BJ)": 8.62, "r²SCAN-D4": 9.31, "B2GP-PLYP-D3(BJ)": 8.5, "CCSD(T)": 8.57}], "agreement": {"margin": 0.05, "all methods": {"on_each_member's_sign": {"agree": 5, "disagree": 0}, "on_each_pair's_order": {"agree": 6, "disagree": 3, "too_close_to_tell": 1}}, "PBE0-D3(BJ) against ωB97M-V": {"on_each_member's_sign": {"agree": 5, "disagree": 0}, "on_each_pair's_order": {"agree": 9, "disagree": 0, "too_close_to_tell": 1}, "mean_difference": 0.354, "mean_absolute_difference_as_percent_of_the_mean_size": 4.7, "mean_absolute_difference_in_changes_between_members_as_percent_of_their_mean_size": 21.8}, "r²SCAN-D4 against ωB97M-V": {"on_each_member's_sign": {"agree": 5, "disagree": 0}, "on_each_pair's_order": {"agree": 8, "disagree": 1, "too_close_to_tell": 1}, "mean_difference": 1.17, "mean_absolute_difference_as_percent_of_the_mean_size": 15.7, "mean_absolute_difference_in_changes_between_members_as_percent_of_their_mean_size": 41.3}, "B2GP-PLYP-D3(BJ) against ωB97M-V": {"on_each_member's_sign": {"agree": 5, "disagree": 0}, "on_each_pair's_order": {"agree": 6, "disagree": 3, "too_close_to_tell": 1}, "mean_difference": 0.56, "mean_absolute_difference_as_percent_of_the_mean_size": 7.5, "mean_absolute_difference_in_changes_between_members_as_percent_of_their_mean_size": 106.6}, "CCSD(T) against ωB97M-V": {"on_each_member's_sign": {"agree": 2, "disagree": 0}, "on_each_pair's_order": {"agree": 1, "disagree": 0}, "mean_difference": 0.48, "mean_absolute_difference_as_percent_of_the_mean_size": 6.1, "mean_absolute_difference_in_changes_between_members_as_percent_of_their_mean_size": 30.0}}}, {"quantity": "the threshold at 0 K of dissociative attachment, with the electron on what remains, in eV", "methods_and_checks": ["A threshold is the least energy that an electron has to bring for the parts at rest, with no barrier or resonance calculated, and a negative one means that the step gives out energy. Single points in PySCF, in a triple-zeta basis with diffuse functions (quadruple zeta for CCSD(T)), on ωB97X-D3(BJ) structures, with a shared spin–orbit shift and, unless the value is vertical, zero-point energy. A member may never have been made. Each ion has the lowest form that any start reached. Other isomers weren't searched for, and may lie lower. Thresholds of attachment aren't checked against measurements."], "members": [{"member": "e⁻ + Fe(chd)(CO)2 → Fe(chd)(CO)⁻ + CO (L = chd, 1,3-cyclohexadiene)", "note": "The methods disagree on the spin of Fe(chd)(CO)2: the triplet is lower in PBE0-D3(BJ), by up to 0.07 eV. The relaxed Fe(chd)(CO)2 is taken as the singlet in every method. The double hybrid lies 0.80 eV outside the other functionals' range for this value. Either side may be wrong, as where one determinant describes a species badly. Its own record has more doubts.", "ωB97M-V": 0.31, "PBE0-D3(BJ)": 0.29, "r²SCAN-D4": 0.83, "B2GP-PLYP-D3(BJ)": 1.64}, {"member": "e⁻ + Fe(C4H6)(CO)2 → Fe(C4H6)(CO)⁻ + CO (L = C4H6, butadiene)", "note": "The methods disagree on the spin of Fe(C4H6)(CO)2: the singlet is lower in r²SCAN-D4 and B2GP-PLYP-D3(BJ), by up to 0.87 eV. The relaxed Fe(C4H6)(CO)2 is taken as the triplet in every method. In the reference determinant of B2GP-PLYP-D3(BJ), Fe(C4H6)(CO)2 is a mixture of spins (⟨S²⟩ is 2.71, against 2.00 for a pure triplet), which makes B2GP-PLYP-D3(BJ) less sure. Its own record has more doubts.", "ωB97M-V": 0.29, "PBE0-D3(BJ)": 0.33, "r²SCAN-D4": 0.58, "B2GP-PLYP-D3(BJ)": 0.99}, {"member": "e⁻ + Fe(dmbd)(CO)2 → Fe(dmbd)(CO)⁻ + CO (L = dmbd, 2,3-dimethylbutadiene)", "note": "The methods disagree on the spin of Fe(dmbd)(CO)2: the singlet is lower in r²SCAN-D4 and B2GP-PLYP-D3(BJ), by up to 0.96 eV. The relaxed Fe(dmbd)(CO)2 is taken as the triplet in every method. The methods disagree on the spin of Fe(dmbd)(CO)⁻: the doublet is lower in B2GP-PLYP-D3(BJ), by up to 0.09 eV. The relaxed Fe(dmbd)(CO)⁻ is taken as the quartet in every method. Its own record has more doubts.", "ωB97M-V": 0.35, "PBE0-D3(BJ)": 0.38, "r²SCAN-D4": 0.64, "B2GP-PLYP-D3(BJ)": 1.04}, {"member": "e⁻ + Fe(CO)3 → Fe(CO)2⁻ + CO (L = CO, carbonyl)", "note": "The methods disagree on the spin of Fe(CO)2⁻: the quartet is lower in r²SCAN-D4, by up to 0.31 eV. The relaxed Fe(CO)2⁻ is taken as the doublet in every method. In the reference determinant of CCSD(T), Fe(CO)3 is a mixture of spins (⟨S²⟩ is 2.20, against 2.00 for a pure triplet), which makes CCSD(T) and B2GP-PLYP-D3(BJ) less sure. Its own record has more doubts.", "ωB97M-V": 0.26, "PBE0-D3(BJ)": 0.47, "r²SCAN-D4": 0.96, "B2GP-PLYP-D3(BJ)": 1.19, "CCSD(T)": 0.52}, {"member": "e⁻ + Fe(CO)2(NO) → Fe(CO)(NO)⁻ + CO (L = NO, nitrosyl)", "note": "In ωB97M-V, Fe(CO)2(NO) is a mixture of spins (⟨S²⟩ is 1.94, against 0.75 for a pure doublet), and no energy is corrected for that. In ωB97M-V, Fe(CO)(NO)⁻ is a mixture of spins (⟨S²⟩ is 2.52, against 0.00 for a pure singlet), and no energy is corrected for that.", "ωB97M-V": -0.13, "PBE0-D3(BJ)": 0.12, "r²SCAN-D4": 0.69, "B2GP-PLYP-D3(BJ)": -0.14, "CCSD(T)": 0.05}], "agreement": {"margin": 0.05, "all methods": {"on_each_member's_sign": {"agree": 4, "disagree": 1}, "on_each_pair's_order": {"agree": 2, "disagree": 4, "too_close_to_tell": 4}}, "PBE0-D3(BJ) against ωB97M-V": {"on_each_member's_sign": {"agree": 4, "disagree": 1}, "on_each_pair's_order": {"agree": 4, "disagree": 1, "too_close_to_tell": 5}, "mean_difference": 0.102, "mean_absolute_difference_as_percent_of_the_mean_size": 41.0, "mean_absolute_difference_in_changes_between_members_as_percent_of_their_mean_size": 71.3}, "r²SCAN-D4 against ωB97M-V": {"on_each_member's_sign": {"agree": 4, "disagree": 1}, "on_each_pair's_order": {"agree": 3, "disagree": 2, "too_close_to_tell": 5}, "mean_difference": 0.524, "mean_absolute_difference_as_percent_of_the_mean_size": 195.5, "mean_absolute_difference_in_changes_between_members_as_percent_of_their_mean_size": 145.5}, "B2GP-PLYP-D3(BJ) against ωB97M-V": {"on_each_member's_sign": {"agree": 5, "disagree": 0}, "on_each_pair's_order": {"agree": 4, "disagree": 1, "too_close_to_tell": 5}, "mean_difference": 0.728, "mean_absolute_difference_as_percent_of_the_mean_size": 273.1, "mean_absolute_difference_in_changes_between_members_as_percent_of_their_mean_size": 289.1}, "CCSD(T) against ωB97M-V": {"on_each_member's_sign": {"agree": 1, "disagree": 0, "too_close_to_tell": 1}, "on_each_pair's_order": {"agree": 1, "disagree": 0}, "mean_difference": 0.22, "mean_absolute_difference_as_percent_of_the_mean_size": 112.8, "mean_absolute_difference_in_changes_between_members_as_percent_of_their_mean_size": 20.5}}}]}